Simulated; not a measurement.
{"formula": "Sr3GaIrO7", "space_group": "Cm", "property": "orbital make-up of the electronic states", "method": {"name": "r²SCAN, with Löwdin's projections of the states", "program": "our DFT code", "known_error": "In our tests on 61 crystals, our DFT code and VASP agreed within 0.05 eV on a centre and 1 point on a share nine times in ten, but another choice of orbitals often changes a share by 10 to 60% of itself, and typically moves a centre by 0.1 eV, or by 0.3 for an early metal's d and 0.7 for a metal's p."}, "notes": ["Our DFT code projects the states on free atoms' orbitals, made orthogonal by Löwdin's method, and our own script averages over energy, so counts and shares are approximate.", "A shell's centre is the mean energy of the middle 80% of its filled states, over all its element's atoms, and its marks are the means around their 10% and 90% points. Its count includes its share of the bonds, so a formally empty shell has one too.", "What a shell has below the lowest energy that is counted, as in the 2s bands of N, O and F, is left out, so its count can be short.", "Energies are from the Fermi level, and states are counted down to −12 eV, or −17 for Ga 4s. A shell may have gaps between its marks, so its centre is a mean and needn't be a level. Weight in a distant band can pull a mark far out, and the centre too.", "Densities of states are of both spins, and are converged to about 5%, except beside narrow peaks and in dips. Those at the Fermi level are averaged over about 0.1 eV, so beside a steep edge they take in its tail.", "The rest of the states lies in shells that aren't named, such as most elements' outer s, or in no orbital, as between the atoms. Most metals' empty p shells aren't projected on, so their neighbours' counts and shares take in part of that weight.", "The empty d shell of Sr is projected on for the shares, and not for the counts.", "The d shell of Sr is wide enough to take in part of the neighbours' states, so its weight at the Fermi level can be too high.", "These states are calculated without spin–orbit coupling, which would split Ir 5d.", "The remaining notes are on the crystal's structure and ground state.", "Without a U, r²SCAN can turn an insulating oxide or halide with moments into a metal.", "The magnetic orders were compared without spin–orbit coupling, which is strong on Ir, and can change which is lowest.", "r²SCAN can give a metal moments that are too large, or that the real one lacks, and can choose the wrong order."], "caution": "The crystal's structure or ground state is in some doubt; see the notes after the results.", "values": {"filled_shells": {"Ga 4s": {"electrons_per_atom": 0.5, "centre_eV": -6.37, "lower_mark_eV": -8.8, "upper_mark_eV": -4.4}, "Ga 4p": {"electrons_per_atom": 0.7, "centre_eV": -3.94, "lower_mark_eV": -6.0, "upper_mark_eV": -2.3}, "Ir 5d": {"electrons_per_atom": 6.4, "centre_eV": -4.84, "lower_mark_eV": -7.9, "upper_mark_eV": -0.6}, "O 2p": {"electrons_per_atom": 5.1, "centre_eV": -3.02, "lower_mark_eV": -6.5, "upper_mark_eV": -1.1}}, "states_at_the_fermi_level_per_eV_per_atom": 0.28, "mean_states_per_eV_per_atom_in_ranges_from_the_fermi_level": {"−1.5 to 0 eV": 0.5, "−0.3 to 0 eV": 0.22, "0 to 0.3 eV": 0.23, "0 to 1.5 eV": 0.13}, "shares_at_the_fermi_level_percent": {"O 2p": 50, "Ir 5d": 45, "Sr 4d": 3, "the rest": 2}, "states_at_the_fermi_level_per_eV_per_atom_of_its_element": {"Sr 4d": 0.038, "Ga 4s": 0.001, "Ga 4p": 0.002, "Ir 5d": 1.49, "O 2p": 0.24}}, "structure": {"cell": {"a": 21.516, "b": 3.88, "c": 7.703, "beta": 100.3}, "sites": [["Sr", "2a", 0, 0, 0], ["Sr", "2a", 0.0004, 0, 0.5053], ["Sr", "2a", 0.1664, 0, 0.086], ["Sr", "2a", 0.1699, 0, 0.5874], ["Sr", "2a", 0.3715, 0, 0.6877], ["Sr", "2a", 0.3728, 0, 0.19], ["Ga", "2a", 0.5749, 0, 0.291], ["Ga", "2a", 0.5753, 0, 0.7894], ["Ir", "2a", 0.781, 0, 0.3923], ["Ir", "2a", 0.7812, 0, 0.8942], ["O", "2a", 0.0867, 0, 0.2975], ["O", "2a", 0.0871, 0, 0.7948], ["O", "2a", 0.2852, 0, 0.3947], ["O", "2a", 0.2856, 0, 0.8959], ["O", "2a", 0.484, 0, 0.2518], ["O", "2a", 0.4844, 0, 0.7381], ["O", "2a", 0.5831, 0, 0.0442], ["O", "2a", 0.5918, 0, 0.5486], ["O", "2a", 0.6915, 0, 0.3208], ["O", "2a", 0.6916, 0, 0.8764], ["O", "2a", 0.7659, 0, 0.6356], ["O", "2a", 0.7987, 0, 0.152], ["O", "2a", 0.8762, 0, 0.4604], ["O", "2a", 0.8768, 0, 0.9215]], "relaxed_in": "r²SCAN", "starting_structure": "a calculated one, made by putting other elements into a structure from the Materials Project or the Crystallography Open Database and relaxing it with the learned potential PET-OMat"}, "ground_state": {"method": "r²SCAN", "program": "our DFT code", "energy_above_hull_meV_per_atom": 55, "magnetic_order": "ferromagnetic", "kind_of_order_is_decided_in_this_method": false}, "notes_on_the_results": {"notes": ["Within 1.5 eV of the Fermi level the density of states, per eV and atom and averaged over about 0.1 eV, is highest (1.07) at −1.40 eV. Within 1.5 eV of the Fermi level it is lowest (0.040) at +1.15 eV.", "The remaining notes are on the crystal's structure and ground state.", "The crystal's relaxation began in space group I4mm with 12 atoms in the primitive cell, and didn't keep that symmetry.", "The magnetic order is undecided, since an order that lay near or below parallel spins in rougher runs has no final run on this structure.", "By the formula's charges, its Ir has four 5d electrons, and in an octahedron spin–orbit coupling usually leaves such an ion with no moment (J = 0). So the real crystal may well have no moments on Ir, and no order of them. In our tests K₂OsBr₆ and Ba₂YIrO₆ kept their moments even with the coupling, though both are really non-magnetic (Warzanowski et al., doi:10.1103/PhysRevB.108.125120, 2023; and Hammerath et al., arXiv:1707.06027, 2017)."]}, "run_times": {"this_property": ["Our DFT code, r²SCAN single point with density of states, 2 runs (48 atoms, 120 k-points, 630-point k-mesh for the density of states, spin-polarised): 40 to 46 min each on 16 vCPUs (AMD EPYC).", "Of these, the runs added for the analysis of the shells (methods run: r²SCAN) used 11 vCPU-hours.", "Of these, the runs added for the analysis of the Fermi level (methods run: r²SCAN) used 12 vCPU-hours.", "A calculation may also rest on runs that weren't added for it."]}}